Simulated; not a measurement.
{"material": "amorphous Zr₆₀Ta₂₃Ge₁₇ oxide", "family": "optical oxide films and glasses", "design": {"base": "Zr", "second": "Ta", "second_percent": 23, "third": "Ge", "third_percent": 17, "fourth": null, "fourth_percent": 0}, "nominal_atomic_percent": {"Ge": 5.46, "O": 67.9, "Ta": 7.38, "Zr": 19.26}, "method": "One cell of this glass, which learned potentials quenched from the melt and DFT then relaxed. One cell's values scatter about the glass's. Springs kept the hot anions from pairing. So fast a quench leaves more disorder than a real glass has, and the composition may really crystallise or unmix. VASP then calculated the cells in r²SCAN+rVV10 at one k-point, without spin. A learned potential proposes how the ions follow a strain or a field, and directions in which it slides are pinned. That can leave one cell's modulus a fifth too high. The moduli are Voigt's averages, an upper bound. Neighbours are counted within 1.32 times the cation's usual distance to its three nearest anions, and their means are over the cations. The mean bond length averages each kind of bond's median. The formation energy is from the elements' crystals and molecules, with no correction. The electrons' responses are plain r²SCAN's. The spectrum is of independent electrons on a finer mesh, with the empty bands raised by HSE06's shift. Tauc's line is fitted where α is 30,000 to 200,000 per cm, and no gap is given where it ends well below the cells' lowest transitions. The index is at 633 nm, from ε∞ in a finite field, with that spectrum's dispersion.", "check_against_measurements": {"summary": "Against measurements on dense films and bulk glasses of oxides and oxynitrides, this method's mean error, and its root-mean-square error in a change, were: density 1% low and 5% (45 cases); Young's modulus 18% low and 21% (29 cases); index 1% high and 3% (34 cases); dielectric constant κ 3% low and 37% (76 cases); Tauc gap 13% low and 23% (31 cases, and 1 with no value). Over amorphous materials of all sorts, they were 1% high and 2% for 50 bond lengths, and 1% high and 13% for 53 coordination numbers. No formation energy or thermal conductivity was compared.", "properties": {"density": {"bar": "met", "least_change_taken_as_resolved": "12%"}, "Young's modulus": {"bar": "missed, with an error in a change of 21% (23% among films), against a bar of 11% and 64% for predicting no change", "least_change_taken_as_resolved": "26%"}, "refractive index": {"bar": "missed, with an error in a change of 4.1% among films, against a bar of 3.5% and 19% for predicting no change", "least_change_taken_as_resolved": "7%"}, "dielectric constant κ": {"bar": "missed, with an error in a change of 37% (45% among films), against a bar of 15% and 90% for predicting no change", "least_change_taken_as_resolved": "57%"}, "Tauc gap": {"bar": "missed, with an error in a change of 23%, against a bar of 9% and 39% for predicting no change", "least_change_taken_as_resolved": "26%"}, "mean bond length": {"bar": "missed, with an error in a change of 2.7% among films, against a bar of 2% and 22% for predicting no change", "least_change_taken_as_resolved": "4%"}, "mean coordination number": {"bar": "missed, with an error in a change of 13% (15% among films), against a bar of 10% and 69% for predicting no change", "least_change_taken_as_resolved": "17%"}}}, "known_limit": "In the comparison with measurements, five of nine films with much La or Zr had a calculated κ of 1.6 to 1.8 times the measured one, though two of LaLuO₃ had a third too little. So a rise in κ that comes from adding either may not be real.", "atoms_in_the_cell": {"Ge": 6, "O": 65, "Ta": 6, "Zr": 19}, "density_g_per_cm3": 6.041, "youngs_modulus_gpa": 124.466, "mean_coordination": 6.194, "mean_bond_length_angstrom": 2.072, "formation_energy_ev_per_atom": -3.169, "bulk_modulus_gpa": 113.196, "shear_modulus_gpa": 47.263, "failures": [], "structure_from_the_learned_potential": {"cubic_cell_side_angstrom": 10.662, "positions_angstrom": {"Ge": [[8.658, 4.925, 6.172], [5.183, 1.714, 2.599], [6.997, 8.333, 3.137], [0.457, 0.062, 5.876], [9.659, 2.991, 3.954], [1.493, 9.237, 3.161]], "O": [[3.041, 8.908, 2.336], [9.658, 10.262, 6.749], [0.38, 9.795, 4.419], [0.417, 10.341, 9.105], [8.013, 10.231, 9.385], [6.115, 3.69, 4.631], [5.332, 1.686, 9.049], [3.837, 5.287, 4.285], [7.601, 4.871, 0.838], [4.107, 7.293, 0.78], [5.455, 5.709, 2.235], [6.842, 7.135, 10.087], [3.17, 7.457, 6.862], [5.561, 3.947, 9.975], [3.372, 5.085, 10.335], [5.373, 6.21, 6.272], [5.632, 9.533, 9.914], [5.332, 7.857, 4.013], [1.645, 5.282, 5.534], [7.68, 9.071, 4.567], [3.804, 10.158, 5.008], [0.463, 7.988, 2.41], [10.324, 7.473, 5.451], [3.63, 2.421, 3.099], [5.289, 1.384, 6.329], [10.14, 4.903, 7.094], [1.233, 0.114, 2.218], [8.737, 7.644, 8.082], [10.333, 1.576, 0.124], [4.744, 0.526, 1.445], [10.404, 4.439, 9.948], [2.886, 8.701, 9.499], [4.996, 3.835, 7.507], [4.848, 6.493, 8.828], [10.216, 5.347, 1.707], [2.637, 0.325, 10.558], [7.917, 6.711, 2.941], [6.118, 3.035, 1.975], [8.264, 2.448, 9.696], [8.479, 8.866, 1.938], [0.535, 3.425, 4.577], [9.357, 7.426, 0.016], [1.11, 3.038, 2.041], [4.11, 10.139, 7.559], [7.568, 1.212, 7.461], [9.081, 1.624, 4.851], [8.842, 2.958, 2.421], [7.658, 3.529, 6.579], [8.746, 4.49, 4.416], [2.724, 1.569, 8.023], [3.227, 3.138, 5.691], [6.069, 8.832, 1.696], [6.361, 8.741, 7.017], [1.553, 1.423, 5.584], [2.34, 4.444, 8.084], [2.242, 2.861, 10.512], [1.765, 9.958, 6.837], [2.355, 7.837, 4.373], [7.848, 6.453, 6.042], [0.947, 7.067, 7.822], [2.366, 5.412, 2.315], [1.18, 6.487, 10.203], [6.233, 1.036, 3.828], [10.556, 2.16, 7.598], [7.72, 5.116, 8.529]], "Ta": [[3.467, 0.89, 6.207], [2.216, 10.307, 8.746], [1.444, 7.035, 5.898], [4.812, 4.501, 5.724], [9.595, 7.122, 1.855], [1.325, 1.464, 0.936]], "Zr": [[6.827, 3.19, 8.491], [7.054, 4.577, 2.794], [4.633, 8.456, 5.874], [7.52, 8.858, 0.099], [1.195, 3.417, 6.754], [2.388, 3.83, 3.691], [5.486, 5.784, 0.143], [2.823, 6.676, 8.925], [7.109, 1.815, 5.414], [1.503, 4.759, 0.572], [6.05, 0.007, 8.295], [8.733, 8.434, 6.137], [10.09, 6.292, 8.954], [9.453, 0.932, 8.716], [3.758, 3.26, 9.171], [6.704, 6.755, 7.954], [9.085, 3.575, 0.49], [3.802, 6.921, 2.788], [4.156, 9.47, 0.659]]}}, "structure_relaxed_by_dft": {"cubic_cell_side_angstrom": 10.569, "positions_angstrom": {"Ge": [[8.699, 4.833, 6.01], [5.118, 1.71, 2.534], [6.898, 8.265, 3.137], [0.188, 0.477, 5.737], [9.859, 2.932, 3.672], [1.483, 9.143, 3.289]], "O": [[2.986, 8.83, 2.326], [9.477, 10.127, 6.694], [0.358, 9.623, 4.596], [0.37, 10.147, 8.997], [7.931, 10.115, 9.271], [6.127, 3.64, 4.604], [5.259, 1.651, 8.926], [3.885, 5.176, 4.181], [7.527, 4.862, 0.822], [3.997, 7.226, 0.693], [5.444, 5.749, 2.212], [6.785, 7.086, 9.967], [3.115, 7.523, 6.909], [5.551, 3.869, 9.898], [3.368, 5.035, 10.333], [5.284, 6.232, 6.19], [5.558, 9.443, 9.799], [5.276, 7.803, 3.979], [1.921, 5.249, 5.697], [7.611, 9.043, 4.547], [3.73, 10.109, 4.858], [0.47, 7.892, 2.48], [10.244, 7.136, 5.277], [3.52, 2.275, 3.098], [5.299, 1.358, 6.144], [10.114, 4.803, 7.066], [1.151, 0.076, 2.323], [8.674, 7.578, 7.954], [10.268, 1.507, 0.094], [4.694, 0.574, 1.327], [10.319, 4.365, 9.877], [2.869, 8.709, 9.394], [4.952, 3.841, 7.471], [4.823, 6.384, 8.733], [10.087, 5.259, 1.731], [2.515, 0.361, 10.47], [7.842, 6.64, 2.988], [5.92, 3.122, 1.934], [8.198, 2.37, 9.554], [8.389, 8.782, 1.959], [0.523, 3.678, 4.711], [9.268, 7.37, 0.037], [0.768, 2.881, 2.341], [4.014, 10.101, 7.421], [7.504, 1.168, 7.341], [9.368, 1.504, 4.693], [8.632, 2.86, 2.365], [7.703, 3.447, 6.499], [8.726, 4.32, 4.286], [2.648, 1.705, 7.935], [3.269, 3.14, 5.685], [5.97, 8.753, 1.676], [6.268, 8.678, 6.952], [1.622, 1.533, 5.232], [2.285, 4.415, 8.172], [2.249, 2.881, 0.176], [1.67, 10.228, 6.716], [2.418, 7.754, 4.403], [7.791, 6.322, 5.953], [0.902, 7.065, 7.797], [2.273, 5.331, 2.379], [1.149, 6.465, 10.169], [6.282, 1.031, 3.676], [10.484, 1.867, 7.189], [7.695, 5.061, 8.496]], "Ta": [[3.374, 0.935, 6.038], [2.156, 10.29, 8.593], [1.451, 6.97, 5.914], [4.825, 4.484, 5.686], [9.505, 7.063, 1.891], [1.278, 1.397, 1.03]], "Zr": [[6.763, 3.136, 8.36], [7.032, 4.529, 2.804], [4.542, 8.426, 5.819], [7.427, 8.782, 0.112], [1.258, 3.397, 6.76], [2.38, 3.758, 3.764], [5.468, 5.705, 0.145], [2.839, 6.683, 8.949], [7.137, 1.745, 5.3], [1.433, 4.784, 0.623], [5.978, 10.538, 8.158], [8.793, 8.326, 5.979], [9.95, 6.237, 8.893], [9.339, 0.811, 8.597], [3.717, 3.222, 9.199], [6.669, 6.692, 7.838], [8.933, 3.512, 0.453], [3.765, 6.844, 2.74], [4.065, 9.394, 0.626]]}}, "run_times": ["melt and quench on the learned potential PET-MAD-S 1.6 (with VASP's single points, to correct its pressure), 6 runs (96 to 100 atoms): 4,775 to 8,929 s each on 4 vCPUs (AMD EPYC).", "r²SCAN+rVV10 relaxation in VASP, 6 runs (96 to 100 atoms): 507 to 1,644 s each on 16 vCPUs (AMD EPYC, Intel Xeon).", "r²SCAN response to a field in VASP, 4 runs (96 to 100 atoms): 1,630 to 2,508 s each on 16 vCPUs (AMD EPYC).", "r²SCAN+rVV10 force constants in VASP, 4 runs (96 to 100 atoms): 799 to 892 s each on 16 vCPUs (AMD EPYC).", "r²SCAN+rVV10 elastic constants in VASP, 5 runs (96 to 100 atoms): 1,342 to 2,136 s each on 16 vCPUs (AMD EPYC, Intel Xeon).", "HSE06 levels in VASP, 4 runs (96 to 100 atoms): 209 to 382 s each on 16 vCPUs (AMD EPYC).", "r²SCAN optical spectrum in VASP, 4 runs (96 to 100 atoms): 562 to 1,004 s each on 16 vCPUs (AMD EPYC, Intel Xeon).", "r²SCAN+rVV10 elastic constants in VASP, with no result: 2,129 s on 16 vCPUs (AMD EPYC)."]}